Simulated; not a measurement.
{"formula": "RuAuAl2", "space_group": "P4/mmm", "property": "optical response and colour of a metal", "method": {"name": "r²SCAN", "program": "dft", "known_error": "In our tests on 21 metals, its reflectance near 633 nm missed the measured one by 4 percentage points in the median, but by 19 to 28 in copper, TiN and AuAl₂, and in an earlier test by 38 in VN."}, "notes": ["The spectrum is that of independent particles, without local fields or spin–orbit coupling. The free electrons' damping isn't calculated, but taken as 0.1 eV. The transitions between bands are smeared by 0.1 eV, and their lifetimes, which would smooth peaks and dips, are left out.", "A reflectance is a flat surface's at normal incidence, and the colour is that of its mirror reflection in daylight. They and ε are means over polarisations. The film is free-standing and has that mean ε, and the sunlight is AM1.5G. The sphere is far smaller than the wavelength, and a value for a range is a mean over photon energy. The dip is the lowest clear local minimum from 390 to 750 nm, and its place is only rough.", "r²SCAN puts the filled d bands of Au too high, so any transitions from them begin too low, in a true metal by some tenths of an eV.", "The lowest plasmon is taken as the first energy at which ε₁ rises through zero with an ε₂ under 2, or under 5 if that zero is sharp. The strongest peak of energy loss can lie far higher. Over 8 eV ε₁ often grazes zero, so the plasmon can be many eV wide, and another zero could have counted. Its energy hasn't been tested against measurement."], "values": {"unscreened_plasma_energy_of_free_electrons_eV": 5.66, "least_unscreened_plasma_energy_over_polarisations_eV": 4.08, "polarisation_of_plasmon_and_onset": "across c", "lowest_plasmon_eV": 20.18, "interband_onset_eV": null, "reflectance_percent": {"450 nm": 35, "550 nm": 47, "633 nm": 56, "650 nm": 56}, "permittivity_at_633_nm": {"ε1": -4.7, "ε2": 14}, "dip_in_reflectance": {"wavelength_nm": 450, "reflectance_percent": 35}, "interband_ε2": {"0.5 eV": 19, "0.75 eV": 21, "1 eV": 32, "1.25 eV": 23, "1.5 eV": 15, "2 eV": 13, "3 eV": 8.8, "5 eV": 9.0}, "plasmonic_quality_−ε1/ε2_at_633_nm": 0.33, "colour_CIELAB": {"L*": 75, "a*": 3, "b*": 13, "C*": 14}, "sunlight_absorbed_by_an_opaque_piece_percent": 43, "daylight_through_a_10_nm_film_percent": 39, "width_of_hyperbolic_range_eV": 0.0, "absorption_of_a_small_sphere_in_water_um2_per_um3": {"400 to 700 nm": 19, "700 to 1350 nm": 6.4}, "mean_interband_ε2_from_800_to_2500_nm": 22}, "structure": {"cell": {"a": 3.134, "c": 5.857}, "sites": [["Ru", "1a", 0, 0, 0], ["Au", "1b", 0, 0, 0.5], ["Al", "2h", 0.5, 0.5, 0.2295]], "relaxed_in": "r²SCAN", "starting_structure": "a calculated one from the Alexandria database"}, "ground_state": {"method": "r²SCAN", "program": "dft", "energy_above_hull_meV_per_atom": 14, "magnetic_order": "none"}, "notes_on_the_results": {"notes": ["The free electrons' plasma energy is 5.66 eV (6.3 across c and 4.1 along c). The plasmon is given for light polarised across c, where the crystal conducts best. That polarisation's ε₁ first rises through zero at 2.67 eV, but with an ε₂ of 8.3 that is too damped to count as a plasmon. The lowest zero that is sharp, or has little loss, is the plasmon at 20.18 eV.", "Up to 8 eV, the mean ε₂ of the transitions between bands has local peaks of 31 at 1.0 eV and 13 at 3.3 eV. For light polarised across c, the ε₂ of the transitions between bands is already over 1 at 0.3 eV, the lowest energy that is looked at, so no onset is given. A clear window, in which it stays under 1 just above the plasmon, is looked for only where the plasmon lies under 5 eV.", "At 633 nm, by axis, ε is −7.1 + 15i across c and −0.03 + 13i along c. Depending on the polarisation, it reflects 60% across c and 46% along c, a contrast of 14 points.", "Between 0.5 and 5 eV, a small sphere of it in water absorbs with its most prominent peak at 2.56 eV, where its cross-section for each volume is 24 μm² per μm³ and ε is −1.3 + 8.8i for the polarisation that absorbs most. By 5 eV that cross-section has risen further, to 44. The sphere's plasmon needs ε₁ near −3.5 and a small ε₂.", "From 5.60 eV to 6.34 eV, ε₁ is negative for one polarisation and positive for another, and that is the widest of several such stretches. But to count as hyperbolic it has to be larger in size than ε₂ in both, and no such range is 0.05 eV wide. Within that stretch it comes nearest at 5.88 eV, where ε is 1.1 + 6.7i across c and −1.1 + 9.1i along c."]}, "run_times": {"this_property": ["r²SCAN single point with independent-particle optics (4 atoms, 980 k-points, 245-point k-mesh for the optics, 45 bands, k·p interpolation between the k-points): 32 s on 4 vCPUs (AMD EPYC)."]}}